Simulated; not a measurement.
{"formula": "FePaGe2O8", "space_group": "I-4m2", "property": "relaxed structure and formation energy", "method": {"name": "r²SCAN+U (U = 2.5 eV on Fe)", "program": "dft", "known_error": "On oxides and halides with a U in our tests, it missed measured formation enthalpies by 0.03 eV per atom and volumes by 1% on average."}, "notes": ["A learned potential took the relaxation's first steps, and DFT finished it. No distortion of lower symmetry was looked for, except any that an order of spins or orbitals brings, so the crystal may be unstable against one.", "The values with spin–orbit coupling rest on a further run, with no atom moved and the spins started along c. All the others leave it out. With Pa to Cm we haven't tested the coupling's effect on the formation energy against measurement, and it can differ much between functionals and between programs.", "The hull is built from a list of measured and predicted phases of these elements, in the same method. Most of those were relaxed by a learned potential and then loosely by DFT, which in a few left the potential's cell as it was.", "The energies of the metals with a U, and of O₂, F₂ and Cl₂, each have a shift that is fitted to measured formation enthalpies.", "A label such as Ge1 counts that element's sites, in the structure's order.", "Our list of phases has no other structure of this formula, so none was compared.", "Few compounds of Pa have been made, so a missing competing phase is likelier than usual.", "Protactinium has no stable isotope, so this crystal is radioactive.", "Its gap is called direct or indirect in the zone of the magnetic cell, which is twice as large as the crystal's primitive cell and folds its bands.", "In our tests on oxides, the gap in r²SCAN with a U missed measured ones by 0.5 eV on average, and was about as often too wide as too narrow.", "With spin–orbit coupling a gap in r²SCAN+U is usually too narrow, so it needn't be nearer the real one than the gap without.", "r²SCAN+U can choose the wrong magnetic order, or give one to a crystal that really has none."], "structure": {"cell": {"a": 6.745, "c": 6.416}, "sites": [["Fe", "2a", 0, 0, 0], ["Pa", "2c", 0, 0.5, 0.25], ["Ge", "2b", 0, 0, 0.5], ["Ge", "2d", 0, 0.5, 0.75], ["O", "8i", 0.1856, 0, 0.6865], ["O", "8i", 0.305, 0, 0.0657]], "relaxed_in": "r²SCAN+U (U = 2.5 eV on Fe)", "before_relaxation": {"source": "a calculated one from the Alexandria database", "space_group": "I-4m2", "cell": {"a": 6.812, "c": 6.469}, "sites": [["Fe", "2a", 0, 0, 0], ["Pa", "2c", 0, 0.5, 0.25], ["Ge", "2b", 0, 0, 0.5], ["Ge", "2d", 0, 0.5, 0.75], ["O", "8i", 0.1858, 0, 0.6873], ["O", "8i", 0.3061, 0, 0.0635]]}}, "values": {"formation_energy_eV_per_atom": -2.339, "energy_above_hull_meV_per_atom": 127, "band_gap_eV": 2.48, "gap_is_direct": false, "least_direct_gap_eV": 2.54, "density_g_per_cm3": 6.37, "volume_Å3_per_atom": 12.16, "magnetic_order": "antiferromagnetic", "kind_of_order_is_decided_in_this_method": true, "net_moment_μB_per_formula_unit": 0.0, "formation_energy_with_spin_orbit_eV_per_atom": -2.348, "band_gap_with_spin_orbit_eV": 2.25, "dimensions_of_bonding": 3, "is_polar": false, "nearest_neighbours_Å": {"Ge–O": 1.73, "Fe–O": 2.1, "Pa–O": 2.16}, "neighbours": {"Fe": "8 O (4 at 2.10 and 4 at 2.37 Å)", "Pa": "8 O (4 at 2.16 and 4 at 2.42 Å)", "Ge1": "4 O at 1.73 Å [GeO₄ tetrahedron, angles 93 to 119°]", "Ge2": "4 O at 1.77 Å [GeO₄ tetrahedron, angles 96 to 117°]", "O1": "1 Ge at 1.73 Å, 1 Pa at 2.16 Å and 1 Fe at 2.37 Å", "O2": "1 Ge at 1.77 Å, 1 Fe at 2.10 Å (Ge–O–Fe 150°) and 1 Pa at 2.42 Å"}, "shortest_distances_of_other_pairs_Å": {"Fe–Ge": 3.21, "Pa–Ge": 3.21, "Fe–Pa": 3.73, "Ge–Ge": 3.73}, "lowest_mixture_of_other_formulas": [{"formula": "GeO2", "space_group": "P4_2/mnm", "share_of_atoms": 0.5, "formation_energy_eV_per_atom": -1.917, "structure_is_from": "the Materials Project"}, {"formula": "Pa2O5", "space_group": "R-3m", "share_of_atoms": 0.292, "formation_energy_eV_per_atom": -3.954, "structure_is_from": "our own calculations"}, {"formula": "Fe2O3", "space_group": "R-3c", "share_of_atoms": 0.208, "formation_energy_eV_per_atom": -1.703, "structure_is_from": "the Materials Project"}], "energy_above_that_mixture_meV_per_atom": 127}, "notes_on_the_results": {"notes": ["Through its 8 O, Fe shares edges with 4 Pa and 2 Ge, and corners with 4 Ge. Through its 8 O, Pa shares edges with 4 Fe and 2 Ge, and corners with 4 Ge. Through its 4 O, Ge1 shares edges with 2 Fe, and corners with 4 Pa. Through its 4 O, Ge2 shares edges with 2 Pa, and corners with 4 Fe.", "The formation energy is relative to Fe's fitted energy, tetragonal Pa, diamond Ge and O₂'s fitted energy.", "Occupations of the d shells' natural orbitals, out of 1 for each spin, with U = 2.5 eV on Fe: Fe, majority 0.99 × 5 and minority 0.21, 0.15, 0.12 × 2, 0.10."]}, "run_times": {"relaxation_and_ground_state": ["The learned potential PET-OMat, first guess at the structure, which DFT may not use (12 atoms): 10 s on 4 vCPUs (AMD EPYC).", "r²SCAN+U single point, 9 runs: from 15 s (12 atoms, 4×4×4 k-mesh, light settings) to 71 s (12 atoms, 256 k-points, spin-polarised) on 4 vCPUs (Intel Xeon), summing to 6.1 min.", "r²SCAN+U single point (24 atoms, 128 k-points, spin-polarised): 48 s on 16 vCPUs (Intel Xeon).", "r²SCAN+U relaxation (12 atoms, 4×4×4 k-mesh, spin-polarised, 7 steps): 1.9 min on 4 vCPUs (Intel Xeon).", "r²SCAN+U single point with band energies, 2 runs (24 atoms, 128 k-points, spin-polarised): 62 s (bands at 56 k-points) and 64 s (bands at 14 k-points) on 16 vCPUs.", "r²SCAN+U single point with band energies (24 atoms, 18 k-points, bands at 11 k-points, spin-polarised): 99 s on 4 vCPUs (Intel Xeon).", "r²SCAN+U+SOC single point with band energies, 2 runs (24 atoms, 18 k-points): 2.6 min (bands at 11 k-points) and 20 min (with a search for the band edges over many further k-points) on 16 vCPUs (Intel Xeon).", "Together these used 7.5 vCPU-hours."]}}